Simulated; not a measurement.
{"formula": "Ca2Pd3Ga9", "space_group": "C2/c", "property": "relaxed structure and formation energy", "method": {"name": "r²SCAN", "program": "dft", "known_error": "On alloys and other crystals with few anions or none in our tests, it missed measured formation enthalpies by 0.05 eV per atom and volumes by 1.5% on average. Its competing phases and elements may have used any of our builds. Put on one zero, their energies agreed within 0.13 meV per atom in nine of ten, but about one magnetic run in fifty ended in another state."}, "notes": ["A learned potential took the relaxation's first steps, and DFT finished it. No distortion of lower symmetry was looked for, except any that an order of spins or orbitals brings, so the crystal may be unstable against one.", "The hull is built from a list of measured and predicted phases of these elements, in the same method. Most of those were relaxed by a learned potential and then loosely by DFT, which in a few left the potential's cell as it was.", "In our tests the cohesive energies of 22 transition metals missed by 0.4 eV per atom on average, and a compound carries its elements' errors in proportion.", "The states at the Fermi level are averaged over about 0.1 eV.", "A label such as Pd1 counts that element's sites, in the structure's order.", "The formation energy is relative to fcc Ca, fcc Pd (ferromagnetic in r²SCAN, unlike the real metal; the moments lower that metal by about 10 meV per Pd atom) and α-Ga.", "Our list of phases has no other structure of this formula, so none was compared."], "structure": {"cell": {"a": 13.207, "b": 7.611, "c": 10.528, "beta": 114.86}, "sites": [["Ca", "8f", 0.1671, 0.0834, 0.2504], ["Pd", "4c", 0.25, 0.25, 0], ["Pd", "8f", 0.0842, 0.2466, 0.5001], ["Ga", "4e", 0, 0.3784, 0.25], ["Ga", "8f", 0.0577, 0.0841, 0.9222], ["Ga", "8f", 0.1022, 0.3154, 0.7489], ["Ga", "8f", 0.1068, 0.4164, 0.0702], ["Ga", "8f", 0.2234, 0.4171, 0.4214]], "relaxed_in": "r²SCAN", "before_relaxation": {"source": "a calculated one from the Alexandria database", "space_group": "C2/c", "cell": {"a": 13.374, "b": 7.697, "c": 10.627, "beta": 114.95}, "sites": [["Ca", "8f", 0.1674, 0.0836, 0.2504], ["Pd", "4c", 0.25, 0.25, 0], ["Pd", "8f", 0.0842, 0.2465, 0.5], ["Ga", "4e", 0, 0.3772, 0.25], ["Ga", "8f", 0.0572, 0.0825, 0.9209], ["Ga", "8f", 0.1028, 0.3152, 0.7487], ["Ga", "8f", 0.1071, 0.4153, 0.0686], ["Ga", "8f", 0.2239, 0.4161, 0.42]]}}, "values": {"formation_energy_eV_per_atom": -0.581, "energy_above_hull_meV_per_atom": 0, "cohesive_energy_eV_per_atom": 3.58, "band_gap_eV": 0.0, "states_at_fermi_level_per_eV_per_atom": 0.15, "unenhanced_sommerfeld_coefficient_mJ_per_K2_per_mol_of_atoms": 0.36, "density_g_per_cm3": 7.1, "volume_Å3_per_atom": 17.15, "magnetic_order": "none", "dimensions_of_bonding": 3, "is_polar": false, "nearest_neighbours_Å": {"Pd–Ga": 2.58, "Ca–Ga": 3.02}, "neighbours": {"Ca": "11 Ga at 3.02 to 3.15 Å", "Pd1 and Pd2": "8 Ga at 2.58 to 2.65 Å", "Ga1 and Ga3": "2 Pd at 2.58 to 2.59 Å, 6 Ga at 2.70 to 2.81 Å and 2 Ca at 3.14 to 3.15 Å", "Ga2": "3 Pd (1 at 2.62, 1 at 2.64 and 1 at 2.65 Å), 6 Ga at 2.76 to 3.29 Å and 3 Ca (2 at 3.03 and 1 at 3.14 Å)", "Ga4": "3 Pd (1 at 2.63 and 2 at 2.65 Å), 5 Ga at 2.79 to 2.91 Å and 2 Ca at 3.06 Å", "Ga5": "3 Pd (1 at 2.63, 1 at 2.64 and 1 at 2.65 Å), 5 Ga (2 at 2.75, 1 at 2.91 and 2 at 2.95 Å) and 3 Ca (1 at 3.02, 1 at 3.03 and 1 at 3.14 Å)"}, "shortest_distances_of_other_pairs_Å": {"Ca–Pd": 3.47}, "lowest_mixture_of_other_formulas": [{"formula": "CaPdGa3", "space_group": "Cmcm", "share_of_atoms": 0.476, "formation_energy_eV_per_atom": -0.653, "structure_is_by_analogy": true}, {"formula": "CaPdGa6", "space_group": "P4/mmm", "share_of_atoms": 0.381, "formation_energy_eV_per_atom": -0.452, "structure_is_from": "OQMD"}, {"formula": "PdGa", "space_group": "P2_13", "share_of_atoms": 0.143, "formation_energy_eV_per_atom": -0.656, "structure_is_from": "the Materials Project"}], "energy_above_that_mixture_meV_per_atom": -4}, "notes_on_the_results": {"notes": ["The relaxed crystal is itself among the listed phases, one from Alexandria.", "No moments survive from a start with parallel spins."]}, "run_times": {"relaxation_and_ground_state": ["The learned potential PET-MAD, first guess at the structure, which DFT may not use (28 atoms): 17 s on 4 vCPUs (AMD EPYC).", "r²SCAN single point, 4 runs (28 atoms): from 8 s (72 k-points, light settings) to 62 s (200 k-points) on 16 vCPUs, summing to 2.0 min.", "r²SCAN relaxation, 2 runs (28 atoms): 50 s (100 k-points, 5 steps) and 1.9 min (200 k-points, 3 steps) on 16 vCPUs (Intel Xeon).", "r²SCAN single point with band energies (28 atoms, 100 k-points, bands at 154 k-points): 89 s on 16 vCPUs (Intel Xeon).", "Together these used 1.7 vCPU-hours."]}}